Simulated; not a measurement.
{"formula": "GaAlP2", "space_group": "R3m", "property": "point defect", "of": {"defect": "P vacancy", "site": ["P", "3a", 0, 0, 0.6249]}, "method": {"name": "r²SCAN supercell at one k-point, searched from several starting structures in PBEsol, corrected for its size, and set against HSE06's band edges", "program": "VASP 6.6.1, with our DFT code for the band edges and the permittivity, and pydefect 0.10.1 for the correction", "known_error": "Seven anion vacancies' levels were 0.6 eV from measured ones on average; formation energies were 0.5 eV off for Schottky and Frenkel pairs, nearly all in halides, and a like calculation of neutral oxygen vacancies was 0.8 eV off."}, "notes": ["The remaining notes are on the crystal's structure and ground state.", "The gap in r²SCAN is typically 20 to 30% too narrow, by our tests."], "caution": "Some of these results are doubtful; see the notes after them.", "values": {"host_band_gap_eV": 2.26, "stable_charges": [3, 1, 0, -1, -2], "further_charges_may_be_stable": true, "transition_levels": [{"charges": "+3/+1", "above_valence_band_eV": 0.35, "below_conduction_band_eV": 1.91}, {"charges": "+1/0", "above_valence_band_eV": 1.21, "below_conduction_band_eV": 1.05}, {"charges": "0/-1", "above_valence_band_eV": 1.27, "below_conduction_band_eV": 0.99}, {"charges": "-1/-2", "above_valence_band_eV": 2.11, "below_conduction_band_eV": 0.15}], "formation_energy_with_fermi_level_at_valence_band_top_eV": {"+3": 1.18, "+2": 1.57, "+1": 1.88, "0": 3.09, "-1": 4.36, "-2": 6.47, "-3": 8.97}, "formation_energy_with_fermi_level_in_mid_gap_eV": 3.01, "growth_for_these_energies": {"favours_the_defect": "most", "chemical_potentials_from_elements_at_0_K_eV": {"P": -1.05}, "in_equilibrium_with": ["elemental Ga", "solid AlP from the Materials Project"]}, "opposite_growth": {"chemical_potentials_from_elements_at_0_K_eV": {"P": 0.0}, "in_equilibrium_with": ["elemental P"], "adds_to_formation_energy_eV": 1.05}, "unpaired_electrons": {"+3": 0, "+1": 0, "0": 1, "-1": 0, "-2": 1}, "capture_of_a_carrier": {"charge_before": 0, "captures": "hole", "zero_phonon_line_eV": 1.21, "relaxation_energy_eV": 0.42, "mean_phonon_energy_meV": 22, "huang_rhys_factor": 19.5, "classical_barrier_to_nonradiative_capture_eV": 0.37, "emission_peak_if_radiative_eV": 0.79, "emission_width_at_300_K_eV": 0.36}}, "structure": {"cell": {"a": 3.866, "c": 18.936}, "sites": [["Ga", "3a", 0, 0, 0], ["Al", "3a", 0, 0, 0.4997], ["P", "3a", 0, 0, 0.125], ["P", "3a", 0, 0, 0.6249]], "relaxed_in": "r²SCAN", "starting_structure": "a guess, made by putting other elements into another crystal's structure, and relaxing or resizing it with learned potentials"}, "ground_state": {"method": "r²SCAN", "program": "our DFT code", "energy_above_hull_meV_per_atom": 3, "magnetic_order": "none"}, "notes_on_the_results": {"notes": ["Charges from +3 to −3 were calculated, in a supercell of 48 atoms whose images lie 10.2 Å apart. There, at one mean-value k-point, away from Γ, VASP relaxed 20 defect structures with PBEsol, and then, with r²SCAN, the best at each charge that the defect held. A relaxation stops, often at its first step in the second functional, once it is predicted to gain under 4 meV more in the first or 8 meV in the second, and that gain is counted. One that runs out of steps may have up to 50 meV left. The size correction (after Kumagai and Oba) uses a static permittivity of 10.4 to 10.5 by axis. Of two sites it is on the one that is lowest at a charge of +3, by 0.42 eV in PBEsol. Its other charges were started only there, and on another site its levels may differ.", "Aligned by the mean electrostatic potential, HSE06's valence-band top lies 0.29 eV below r²SCAN's, and its conduction-band bottom 0.09 eV above r²SCAN's, whose gap is 1.89 eV with the supercell's settings. Unless it is said below, a deep level stays put while those edges move, so its depth changes by that edge's shift.", "The level (+3/+1) takes more than one electron at once, but there the charge +2 lies 0.04 eV higher, so near that a negative U isn't shown.", "At a charge of +3, its 3 nearest Ga (at first 2.37 Å away) move about 0.5 Å outwards, and its nearest Al (at first 2.37 Å away) moves about 0.55 Å outwards. At a charge of +1, its 3 nearest Ga (at first 2.37 Å away) move by up to 0.4 Å outwards and 0.2 Å inwards, and its nearest Al (at first 2.37 Å away) moves about 0.1 Å inwards. At a charge of 0, with one unpaired electron and 56% of the atoms' spin on two Ga, its 3 nearest Ga (at first 2.37 Å away) move about 0.2 Å inwards, and its nearest Al (at first 2.37 Å away) moves about 0.25 Å inwards. At a charge of −1, its 3 nearest Ga (at first 2.37 Å away) move about 0.35 Å inwards, and its nearest Al (at first 2.37 Å away) moves about 0.35 Å inwards. At a charge of −2, with one unpaired electron and 35% of the atoms' spin on one Ga, its 3 nearest Ga (at first 2.37 Å away) move about 0.3 Å inwards, and its nearest Al (at first 2.37 Å away) moves about 0.85 Å inwards.", "These energies put the crystal 3 meV per atom above its competing phases of other formulas, which is within the functional's error, so it is taken as level with them, which narrows the chemical potentials' range or fixes them.", "At a charge of 0 the defect can capture a hole from the valence-band top, which frees 1.21 eV. The atoms then move, by 5.5 amu^½ Å in mass-weighted distance, and give 0.42 eV to phonons, so the emission peaks at 0.79 eV. Of that relaxation, 0.04 eV is the correction for the cell's size, mostly for the ions' polarisation beyond it. The motion and its forces are only those within the cell. By the forces that set off that motion, the phonons' mean energy is 22 meV, and so the Huang–Rhys factor is 20. That makes the band 0.23 eV wide at half its height in the cold, and 0.36 eV at 300 K. The two states' parabolas cross 0.37 eV up, which is the classical barrier to capture without light. Any error in HSE06's gap passes into these energies. Stiff modes rule the phonons' mean energy, so the Huang–Rhys factor is a lower bound. In our tests in GaN, this method's emission peaks were 0.15 to 0.9 eV too low.", "That near the conduction-band bottom, and at so high a charge, (−1/−2) may not lie in the gap at all, given the error of the correction for the cell's size.", "The size correction reaches 2.0 eV, so the energy at a charge of −3 is less sure. The charge 0 is stable by only 0.03 eV, which is within this method's error, so it may not be stable at all."]}, "run_times": {"this_property": ["Our DFT code, r²SCAN single point (4 atoms, 108 k-points): 4 s on 4 vCPUs (AMD EPYC).", "Our DFT code, HSE06 single point with band energies (4 atoms, 108 k-points, bands at 1 k-point): 13 s on 16 vCPUs (AMD EPYC).", "Our DFT code, r²SCAN single point with band energies (4 atoms, 256 k-points, bands at 4 k-points): 3 s on 4 vCPUs (AMD EPYC).", "Our DFT code, r²SCAN DFPT Γ-point phonons, permittivity and Born charges with their ground state (4 atoms, 196 k-points, further k-points of its own for the field's response): 23 s on 4 vCPUs (AMD EPYC).", "pydefect, finite-size charge corrections, 25 runs: 2 to 3 s each on 4 vCPUs (Intel Xeon), summing to 60 s.", "Its runs, timed or not, include those on the perfect crystal, and any on an element, but not those behind its hull of competing phases."]}}